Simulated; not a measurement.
{"formula": "MgSi16O32", "space_group": "P2/m", "property": "refractive index and optical absorption", "method": {"name": "r²SCAN by independent particles, moved to HSE06's gap, without excitons, local fields, phonons or spin–orbit coupling", "program": "dft", "known_error": "In our tests on 54 crystals with direct gaps over 1.2 eV, it missed the refractive index measured below the gap by 3% on average, while Abbe numbers were about a quarter too high, and absorption near the edge was often only half the measured."}, "notes": ["The onsets share the error of HSE06's gap. In our tests on 150 semiconductors to which it gave 1 to 4 eV, HSE06 missed the measured gap by 0.3 eV on average, and was up to about 1 eV too narrow in ionic ones.", "Coordinates of k are in the reciprocal axes of the conventional cell.", "The remaining notes are on the crystal's structure and ground state.", "The gap in r²SCAN is typically 20 to 30% too narrow, by our tests."], "values": {"refractive_index_at_long_wavelengths": 1.51, "electronic_permittivity": 2.28, "refractive_index_at_589_nm": 1.56, "refractive_index_at_589_nm_by_polarisation": {"at 30° from a": 1.55, "along b": 1.55, "at 30° from c": 1.57}, "birefringence_at_long_wavelengths": 0.012, "birefringence_at_589_nm": 0.019, "abbe_number": 11, "onset_of_direct_absorption_at_1_per_μm_eV": 3.3, "onset_above_band_gap_eV": 0.05, "onset_of_direct_absorption_at_10_per_μm_eV": 3.37, "direct_absorption_at_589_nm_per_μm": 0, "efficiency_of_an_ideal_solar_cell_0.5_μm_thick_by_direct_absorption_percent": 2.2}, "structure": {"cell": {"a": 9.867, "b": 8.345, "c": 10.042, "beta": 90.14}, "sites": [["Mg", "1a", 0, 0, 0], ["Si", "4o", 0.1383, 0.1877, 0.6545], ["Si", "4o", 0.1558, 0.3127, 0.3689], ["Si", "4o", 0.3451, 0.3128, 0.8671], ["Si", "4o", 0.3637, 0.1878, 0.1556], ["O", "2m", 0.1714, 0, 0.6365], ["O", "2m", 0.3323, 0, 0.1365], ["O", "2n", 0.1258, 0.5, 0.344], ["O", "2n", 0.3748, 0.5, 0.8424], ["O", "4o", 0.0233, 0.2104, 0.3274], ["O", "4o", 0.1899, 0.284, 0.5245], ["O", "4o", 0.2144, 0.2575, 0.7835], ["O", "4o", 0.2833, 0.2561, 0.282], ["O", "4o", 0.3166, 0.284, 0.0237], ["O", "4o", 0.4755, 0.2105, 0.8202]], "relaxed_in": "r²SCAN", "starting_structure": "a calculated one from the Materials Project"}, "ground_state": {"method": "r²SCAN", "program": "dft", "energy_above_hull_meV_per_atom": 87, "magnetic_order": "none"}, "notes_on_the_results": {"notes": ["Every transition is moved up by 0.43 eV, which makes the least direct gap 3.30 eV, as in HSE06. The band gap in HSE06 is 3.25 eV, and without phonons nothing is absorbed between the two.", "The transition across r²SCAN's least direct gap, at the zone-boundary point k = (0, 0, 0.5), is allowed: its Kane energy 2|p|²/m is 1.00 eV, as a mean over polarisations.", "The polarisations' onsets lie close together: their spread, from where one reaches 1 per μm to where all do, is 0.06 eV.", "Up to 10 eV, the mean ε₂, smoothed, has peaks of 1.8 at 3.9 eV and 0.84 at 9.1 eV."]}, "run_times": {"this_property": ["HSE06 single point with band energies (49 atoms, 12 k-points, bands at 7 k-points): 61 s on 32 vCPUs (Intel Xeon).", "r²SCAN single point with independent-particle optics (49 atoms, 24 k-points, 166 empty bands): 16 min on 16 vCPUs (Intel Xeon).", "r²SCAN single point with independent-particle optics (49 atoms, 24 k-points, 1 k-point for the optics, 82 empty bands): 46 s on 4 vCPUs (Intel Xeon 6975P-C).", "Together these used 4.9 vCPU-hours."]}}